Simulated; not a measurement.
{"molecule": "Co(OAc)3", "what": "The cross section and rate for the ionisation of tris(acetato)cobalt by electrons, with its polarisability, in the gas", "formula": "C6H9CoO6", "ligands": {"OAc": "acetato"}, "about": "Each species is calculated as one molecule in vacuum, in its lowest form found. Molecules are chosen to fill series, and some have never been made.", "series": ["The ions of M(OAc)3, in the gas", "The ions of CoX3, in the gas", "The ions of Co(OAc)ₙ, in the gas"], "method": {"structure": "The lowest form found of the neutral, a singlet, from starts that the learned potential OrbMol-v2 proposed. It was relaxed in ωB97X-D3(BJ), in PySCF.", "cross_section": "The binary-encounter-Bethe (BEB) model of Kim and Rudd (Phys. Rev. A 50, 3954), a formula with no fitted constant, on the binding and kinetic energies of Hartree–Fock orbitals from PySCF 2.15.1. Those are in def2-TZVP. The level with the largest share (46%) of the orbital that ωB97X-D3(BJ)'s ion lacks is moved to ωB97M-V's vertical ionisation energy, as is any that lies above that, and the others keep Hartree–Fock's energies, which are often too deep. The rates depend strongly on those levels, so they're rougher than the peak. It's the total over all the ions that a collision gives, but leaves out excitation followed by autoionisation. Orbitals of like energies are listed together. Atoms beyond Ne have that basis uncontracted, and SBKJC core potentials, after Huo and Kim (Chem. Phys. Lett. 319, 576). Ionisation from those cores is left out.", "on_G₀W₀'s_levels": "The same sum, on ωB97X-D3(BJ)'s orbitals in that basis, with their binding energies from PySCF's G₀W₀ (density-fitted, by analytic continuation), and with no level moved. Each estimates a band of the photoelectron spectrum, without spin–orbit coupling, though beyond about 20 eV a real band often breaks up into satellites. Levels that DFT puts deeper than 40 eV only keep DFT's energies, and are marked so. A level's make-up is Löwdin's, in the free atoms' orbitals.", "dipole_and_polarisability": "ωB97M-V without its VV10 term, in PySCF, with all electrons in x2c-TZVPPall and diffuse functions. The polarisability is the electronic part alone, from the dipole in small static fields."}, "checks_against_measurements": ["On 1 measured peak cross section of a transition metal's compound, BEB on Hartree–Fock's levels is off by 0.30 Å² (2.0%), but that is too few to judge. BEB on G₀W₀'s levels is off by 9.7%.", "The rates, and the cross sections away from the peak, aren't checked.", "On 23 measured first photoelectron bands of transition metals' compounds (mostly closed shells), G₀W₀ is off by a mean of 0.25 eV (2.6%) and at most 0.7 eV, which passes the limit of 5% that was set beforehand. Their deeper levels aren't checked.", "On 16 measured polarisabilities (of hydrides, halides, three metallocenes and OsO4), ωB97M-V is off by a mean of 0.31 Å³ (3.6%), which passes the limit of 6% that was set beforehand, as do its trends. It had no case like this one, so this counts as unchecked."], "doubts": ["Some of these results are doubtful; see the notes after them."], "vertical_ionisation_energy_eV": {"ωB97M-V": 9.55, "PBE0-D3(BJ)": 8.93, "r²SCAN-D4": 8.4, "B2GP-PLYP-D3(BJ)": 9.2}, "Hartree–Fock_orbitals_[binding_eV,kinetic_eV,electrons]": [[12.7, 64.4, 4], [13.1, 64.7, 8], [14.0, 71.4, 4], [14.8, 50.3, 2], [15.1, 42.8, 6], [15.6, 33.2, 6], [17.3, 44.3, 2], [17.3, 64.6, 4], [18.3, 99.4, 2], [18.4, 61.2, 4], [18.9, 54.7, 6], [20.5, 112.4, 4], [20.6, 156.9, 2, "moved to the ionisation energy"], [21.5, 78.6, 2], [21.6, 133.2, 4], [27.9, 38.9, 6], [36.2, 77.6, 6], [39.9, 67.0, 6], [85.6, 116.5, 6], [129.0, 61.2, 2], [308.1, 436.0, 12], [559.6, 794.4, 12]], "BEB_cross_section_Å²": {"10 eV": 0.0191, "12 eV": 0.111, "15 eV": 0.893, "20 eV": 4.51, "30 eV": 11.6, "50 eV": 18.8, "70 eV": 21.4, "100 eV": 22.2, "200 eV": 19.4, "500 eV": 12.4, "1000 eV": 7.77}, "its_peak": {"eV": 98, "Å²": 22.2}, "BEB_rate_coefficient_for_Maxwellian_electrons_m³_per_s": {"kT = 2 eV": {"value": 1.6e-16, "with_the_methods'_highest_and_lowest_ionisation_energies": [1.6e-16, 2.1e-16]}, "kT = 3 eV": {"value": 1.8e-15, "with_the_methods'_highest_and_lowest_ionisation_energies": [1.8e-15, 2.1e-15]}, "kT = 5 eV": {"value": 1.6e-14, "with_the_methods'_highest_and_lowest_ionisation_energies": [1.6e-14, 1.7e-14]}, "kT = 10 eV": {"value": 1.1e-13, "with_the_methods'_highest_and_lowest_ionisation_energies": [1.1e-13, 1.1e-13]}}, "on_G₀W₀'s_levels": {"G₀W₀_levels_[binding_eV,kinetic_eV,electrons,make-up]": [[10.3, 136.7, 2, "62% O 2p, 37% Co 3d"], [10.7, 105.3, 4, "75% O 2p, 21% Co 3d"], [11.0, 69.5, 2, "96% O 2p"], [11.3, 68.8, 4, "86% O 2p"], [11.3, 149.9, 4, "52% Co 3d, 37% O 2p"], [12.0, 137.0, 2, "51% Co 3d, 46% O 2p"], [12.3, 91.1, 4, "60% O 2p, 21% Co 3d"], [13.0, 61.0, 2, "49% O 2p, 30% C 2p"], [13.8, 43.1, 2, "39% C 2p, 36% O 2p"], [14.3, 49.8, 4, "42% C 2p, 27% H 1s"], [14.7, 36.7, 6, "49% C 2p, 31% H 1s"], [15.9, 38.9, 2, "49% C 2p, 30% O 2p"], [16.2, 48.1, 4, "44% O 2p, 37% C 2p"], [16.6, 58.0, 10, "47% O 2p, 28% C 2p"], [16.8, 51.3, 2, "60% O 2p, 23% C 2p"], [18.4, 61.3, 4, "38% O 2p"], [18.8, 54.6, 2, "37% O 2p"], [24.5, 39.7, 6, "48% C 2s, 24% H 1s"], [30.3, 79.3, 6, "69% O 2s, 27% C 2p"], [33.6, 67.7, 6, "53% O 2s, 24% C 2s"], [70.8, 115.0, 6, "99% Co 3p", "DFT's"], [108.9, 60.4, 2, "98% Co 3s", "DFT's"], [281.8, 435.5, 12, "99% C 1s", "DFT's"], [523.4, 793.8, 12, "100% O 1s", "DFT's"]], "BEB_cross_section_Å²": {"12 eV": 0.392, "15 eV": 2.17, "20 eV": 7.09, "30 eV": 15.3, "50 eV": 23.4, "70 eV": 26.1, "100 eV": 26.8, "200 eV": 23.1, "500 eV": 14.6, "1000 eV": 9.14}, "its_peak": {"eV": 93, "Å²": 26.8}, "BEB_rate_coefficient_for_Maxwellian_electrons_m³_per_s": {"kT = 2 eV": 3.3e-16, "kT = 3 eV": 3.3e-15, "kT = 5 eV": 2.5e-14, "kT = 10 eV": 1.5e-13}, "agreement": "Its first level, at 10.33 eV, is 8% above ωB97M-V's vertical ionisation energy. Its peak is 21% above that on Hartree–Fock's levels, and its rate at kT = 3 eV is 80% above theirs."}, "in_ωB97M-V": {"dipole_moment_D": 0.15, "mean_polarisability_Å³": 17.8}, "atoms_in_ωB97X-D3(BJ)_Å": "Co 0.000 0.000 0.000; O 1.387 -1.041 -0.817; C 1.480 -0.138 -1.710; C 2.491 -0.207 -2.810; O 0.677 0.842 -1.584; H 2.686 -1.253 -3.078; H 3.428 0.240 -2.442; H 2.146 0.366 -3.680; O 1.210 0.697 1.313; C 0.740 -0.153 2.136; C 1.258 -0.281 3.533; O -0.179 -0.906 1.680; H 2.092 -1.000 3.525; H 1.635 0.688 3.886; H 0.472 -0.664 4.195; O -1.548 1.077 0.339; C -2.205 0.299 -0.425; C -3.651 0.516 -0.737; O -1.540 -0.663 -0.929; H -4.155 -0.450 -0.874; H -3.718 1.080 -1.681; H -4.129 1.100 0.060", "notes_on_the_results": {"doubts": ["ωB97M-V lies 0.35 eV outside the other functionals' range for the vertical ionisation energy, so the main value is unsure. In smaller compounds of transition metals where it did so, CCSD(T) usually lay towards the others.", "In the reference determinant of B2GP-PLYP-D3(BJ), Co(OAc)3⁺ at the neutral's structure is a mixture of spins (⟨S²⟩ is 1.54, against 0.75 for a pure doublet), which makes B2GP-PLYP-D3(BJ) less sure."]}, "run_times": ["ωB97X-D3(BJ) relaxations of a neutral species, with its vibrations, and its single points in four functionals and with spin–orbit coupling, and its ions at that structure, its Hartree–Fock orbitals and its dipole in small fields, in PySCF (22 atoms): 3,168 s on 16 vCPUs (Intel Xeon).", "ωB97X-D3(BJ) single points of a neutral and its cation, with the neutral's Hartree–Fock orbitals and G0W0 levels, in PySCF (22 atoms): 317 s on 16 vCPUs (AMD EPYC)."]}